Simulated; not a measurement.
{"formula": "Sc2Pt2Ga3Ge", "space_group": "Cm", "property": "plasma frequency and Fermi velocity", "method": {"name": "r²SCAN", "program": "The DFT code and BoltzTraP2 26.3.1", "known_error": "In our tests on 28 metals, its plasma frequencies missed the measured ones by 13% in the median and were mostly too high, most of all in the magnets Fe and FeSn, at 1.7 and 2.6 times the measured."}, "notes": ["BoltzTraP2 interpolated the bands from 396 irreducible k-points. The sums over the Fermi surface are at 300 K, without spin–orbit coupling. The plasma frequency is Drude's, unscreened. All electrons are taken to have one mean free path λ, which isn't calculated. Correlations that make electrons heavier are left out."], "values": {"plasma_frequency_eV": 3.56, "rms_fermi_velocity_1e5_m_per_s": 5.77, "resistivity_times_mean_free_path_1e-16_ohm_m2": 24.2, "lowest_plasma_frequency_eV": 2.53, "highest_plasma_frequency_eV": 4.28, "resistivity_times_mean_free_path_along_best_axis_1e-16_ohm_m2": 17.2, "resistivity_times_mean_free_path_along_worst_axis_1e-16_ohm_m2": 40.9}, "structure": {"cell": {"a": 9.777, "b": 4.231, "c": 6.509, "beta": 90.41}, "sites": [["Sc", "2a", 0, 0, 0], ["Sc", "2a", 0.1676, 0, 0.4987], ["Pt", "2a", 0.2858, 0, 0.9958], ["Pt", "2a", 0.8803, 0, 0.5043], ["Ga", "2a", 0.456, 0, 0.2956], ["Ga", "2a", 0.7095, 0, 0.799], ["Ga", "2a", 0.7127, 0, 0.202], ["Ge", "2a", 0.457, 0, 0.7036]], "relaxed_in": "r²SCAN", "starting_structure": "a calculated one from the Open Quantum Materials Database"}, "ground_state": {"method": "r²SCAN", "program": "dft", "energy_above_hull_meV_per_atom": 14, "magnetic_order": "none"}, "notes_on_the_results": {"notes": ["The plasma frequency is 4.28 eV along b, 3.66 at 2° from the normal to the bc plane and 2.53 at 2° from c, with a root mean square of 3.56. On their own k-mesh, these sums have 0.25 states per eV and atom at the Fermi level.", "The resistivity times λ is 17.2 × 10⁻¹⁶ Ω m² along b, 24.0 at 2° from the normal to the bc plane and 40.9 at 2° from c, with a harmonic mean of 24.2."]}, "run_times": {"this_property": ["r²SCAN single point with band energies, 3 runs (8 atoms, 320 k-points): from 11 s (bands at 164 k-points) to 21 s (bands at 320 k-points) on 16 vCPUs (AMD EPYC), summing to 51 s.", "BoltzTraP2, band interpolation and Boltzmann transport, 2 runs (8 atoms, 6 bands): 8 s (164 irreducible k-points) and 10 s (396 irreducible k-points) on 4 vCPUs (AMD EPYC).", "Together these used 15 vCPU-minutes."]}}